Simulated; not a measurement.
{"formula": "SrSnO3", "space_group": "C2/c", "property": "Mössbauer parameters", "of": {"nucleus": "119Sn"}, "method": {"name": "r²SCAN", "program": "dft", "known_error": "In our tests its isomer shifts missed 27 measured ones by 0.12 mm/s on average, and its splittings were typically a quarter off, and too large for tin(II)."}, "notes": ["The parameters are for atoms at rest. Velocities are for the γ ray of 23.87 keV. The splitting has the sign of eQVzz, for the excited level's tabulated quadrupole moment Q of −132 mb (Stone, IAEA, INDC(NDS)-0833, 2021). A site's number counts its element's sites in the structure's order.", "The isomer shift is against CaSnO₃ or SnO₂, from the density at the nucleus by a straight line that is fitted to the measured shifts of 27 sites. How well it ranks similar crystals hasn't been tested.", "Spin–orbit coupling is left out, which can move the gradients at and beside Sn. In our tests it moved some heavy elements' by next to nothing, and Bi's in Bi₂Se₃ by over half.", "The remaining notes are on the crystal's structure and ground state.", "The gap in r²SCAN is typically 20 to 30% too narrow, by our tests."], "structure": {"cell": {"a": 11.175, "b": 9.969, "c": 5.471, "beta": 93.51}, "sites": [["Sr", "8f", 0.2138, 0.1091, 0.2851], ["Sn", "4e", 0, 0.42, 0.25], ["Sn", "4e", 0, 0.7651, 0.25], ["O", "8f", 0.0964, 0.4242, 0.9306], ["O", "8f", 0.0985, 0.2858, 0.4524], ["O", "8f", 0.1347, 0.1179, 0.8647]], "relaxed_in": "r²SCAN", "starting_structure": "a calculated one from the Alexandria database"}, "values": {"sites": {"Sn1": {"isomer_shift_mm_per_s": 0.22, "quadrupole_splitting_mm_per_s": -0.86, "Vzz_1e21_V_per_m2": 9.92, "asymmetry": 0.5, "Vzz_axis": "at 76° to its shortest bond (to O)"}, "Sn2": {"isomer_shift_mm_per_s": 0.35, "quadrupole_splitting_mm_per_s": 1.01, "Vzz_1e21_V_per_m2": -12.2, "asymmetry": 0.17, "Vzz_axis": "at 39° to its shortest bond (to O)"}}, "mean_isomer_shift_mm_per_s": 0.29}, "ground_state": {"method": "r²SCAN", "program": "dft", "energy_above_hull_meV_per_atom": 116, "magnetic_order": "none"}, "notes_on_the_results": {"notes": ["By Löwdin's projections, Sn1's valence shell holds 0.81 s and 1.48 p electrons, of which the p orbital along the axis of Vzz holds 0.48 electrons, and the two across it 0.50 each on average; Sn2's valence shell holds 0.83 s and 1.48 p electrons, of which the p orbital along the axis of Vzz holds 0.51 electrons, and the two across it 0.48 each on average. These counts move charge from anions to cations, so they compare only between sites with like neighbours, and to about 0.03 electron. In our tests an imbalance of under 0.2 electron followed the gradient poorly. In a few test crystals an s electron was worth about +3.6 mm/s of shift, and a p electron −0.4.", "The remaining notes are on the crystal's structure and ground state.", "The crystal lies 116 meV per atom above another structure of this formula, a measured one (COD 9014162) in space group Pnma."]}, "run_times": {"this_property": ["r²SCAN single point with electric field gradients (20 atoms, 128 k-points): 10 s on 16 vCPUs (AMD EPYC).", "r²SCAN single point (20 atoms, 128 k-points): 13 s on 16 vCPUs (AMD EPYC).", "Together these used 6.1 vCPU-minutes."]}}